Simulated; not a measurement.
{"material": "ZnSe/GaAs₀.₈₁₂₅P₀.₁₈₇₅ on Ge(110)", "family": "junctions between semiconductors of different families", "design": {"substrate": "Ge", "face": "110", "first": "ZnSe", "second": "GaAs0.8125P0.1875"}, "junction": "ZnSe/GaAs₀.₈₁₂₅P₀.₁₈₇₅ on Ge(110)", "substrate": "Ge", "face": "110", "method": "VASP. Each layer is strained to the substrate's lattice and relaxed in r²SCAN+rVV10. Its band edges are HSE06's, plus the shift that spin–orbit coupling gives the valence edge in r²SCAN. A superlattice of the two, relaxed in r²SCAN, lines them up. An alloy's conduction edge is the centre of its lowest unfolded valley. Its valence edge comes from the centre of its cell's three top levels, split again by the standard three-band formula, with its parents' calculated splitting under this strain and the cell's own strength of spin–orbit coupling.", "check_against_measurements": {"summary": "Against 14 measured junctions between families, the barrier for holes missed by 0.38 eV on average and by up to 0.75. Ten have germanium or its tin alloy as one side, six of them from one laboratory, and all ten steps came out too large in size. Only two join a III–V to a II–VI, and both came out about 0.2 eV too small. The other two, with silicon and copper chloride, came out 0.6 eV too small, and silicon-rich layers were left out of these rules after that was seen. Ten were measured on (001), where the offset depends on the interface's make-up, and all were calculated on (110). Barriers for electrons missed by 0.34 on average, their changes were no better than predicting none, and the gaps weren't scored.", "properties": {"barrier for holes": {"bar": "missed, with values 0.38 eV off on average against a bar of 0.34, though its error in a change is 0.17 where predicting no change has 0.49", "least_change_taken_as_resolved": "0.65 eV"}}, "failed": {"barrier for electrons": "an error in a change of 0.34 eV, against a bar of 0.17 and 0.33 for predicting no change"}}, "limits": "The atoms are at rest and the interfaces abrupt. Each layer is taken as coherent and uniform, whether or not it could be grown so. This method's gaps are mostly too small, by up to about 0.3 eV in cubic III–V compounds, 0.5 in cubic II–VI ones and 0.9 in ZnO, so it can close a narrow gap that is really open. Real interfaces between families mix and dope each other, which is left out. Against the centre of the top levels in cells of 256 atoms, in r²SCAN without spin–orbit coupling, an alloy's valence edge was mostly within 0.04 eV, but up to 0.12 too low in alloys of very unlike anions, whose highest, partly localised level lay up to 0.18 above it. The small cell also mixes the valleys, so the conduction edge can lie 0.3 eV above the cell's lowest level, and is then uncertain by about 0.1.", "definition": "A barrier is the step in energy that a carrier meets in passing from the first layer into the second, as the mean of the superlattice's two interfaces. For electrons it is the second layer's conduction edge less the first's, and for holes the first layer's valence edge less the second's.", "barriers_eV": {"HSE06": {"electrons": 0.008, "holes": -0.935}, "HSE06 with spin–orbit coupling": {"electrons": 0.008, "holes": -0.887}}, "alignment_as_calculated": "of type II, with electrons in the first layer and holes in the second, whose edges lie 1.43 eV apart, though its smaller barrier is near enough to zero for the method's error to change the type", "first_layer": {"material": "ZnSe", "cell": "four atoms", "unstrained_a_by_Vegards_law_A": 5.647, "mean_strain_in_plane_percent": 0.05, "strain_along_growth_axis_percent": -0.03, "mean_tensile_stress_in_plane_GPa": 0.1, "mean_bond_lengths_A": {"Zn–Se": 2.446}, "band_gap_eV": {"HSE06": 2.442, "HSE06 with spin–orbit coupling": 2.319}, "HSE06_valleys_above_conduction_edge_eV": {"Γ": [0.0], "L": [1.22, 1.22, 1.22, 1.22], "X": [1.38, 1.38, 1.39], "Δ": [1.51, 1.51, 1.51]}, "r2SCAN_splitting_of_top_two_valence_bands_eV": 0.002, "structure_before_relaxing": {"cell_A": [[3.995, 0.0, 0.0], [0.0, 5.65, 0.0], [0.0, 0.0, 3.992]], "symbols": ["Zn", "Se", "Zn", "Se"], "positions_A": [[0.0, 0.0, 0.998], [0.0, 1.412, 2.994], [1.998, 2.825, 2.994], [1.998, 4.238, 0.998]]}, "structure_after_relaxing": {"cell_A": [[3.995, 0.0, 0.0], [0.0, 5.65, 0.0], [0.0, 0.0, 3.992]], "symbols": ["Zn", "Se", "Zn", "Se"], "positions_A": [[0.0, 0.0, 0.998], [0.0, 1.412, 2.994], [1.998, 2.825, 2.994], [1.998, 4.238, 0.998]]}}, "second_layer": {"material": "GaAs0.8125P0.1875", "cell": "one special quasirandom structure of 32 atoms", "unstrained_a_by_Vegards_law_A": 5.611, "mean_strain_in_plane_percent": 0.7, "strain_along_growth_axis_percent": -0.46, "mean_tensile_stress_in_plane_GPa": 1.2, "mean_bond_lengths_A": {"Ga–As": 2.45, "Ga–P": 2.385}, "band_gap_eV": {"HSE06": 1.515, "HSE06 with spin–orbit coupling": 1.44}, "HSE06_valleys_above_conduction_edge_eV": {"Γ": [0.0], "L": [0.22, 0.22, 0.34, 0.34], "Δ": [0.48, 0.48, 0.5], "X": [0.51, 0.51, 0.51]}, "splitting_of_top_two_valence_bands_from_its_parents_under_this_strain_eV": 0.053, "small_cells_own_highest_level_above_the_valence_edge_eV": 0.005, "structure_before_relaxing": {"cell_A": [[7.99, 0.0, 0.0], [0.0, 11.3, 0.0], [0.0, 0.0, 7.902]], "symbols": ["Ga", "As", "Ga", "As", "Ga", "As", "Ga", "As", "Ga", "As", "Ga", "As", "Ga", "As", "Ga", "P", "Ga", "As", "Ga", "As", "Ga", "As", "Ga", "P", "Ga", "As", "Ga", "As", "Ga", "As", "Ga", "P"], "positions_A": [[0.0, 0.0, 0.988], [0.0, 1.412, 2.963], [1.998, 2.825, 2.963], [1.998, 4.238, 0.988], [0.0, 0.0, 4.939], [0.0, 1.412, 6.914], [1.998, 2.825, 6.914], [1.998, 4.238, 4.939], [0.0, 5.65, 0.988], [0.0, 7.062, 2.963], [1.998, 8.475, 2.963], [1.998, 9.888, 0.988], [0.0, 5.65, 4.939], [0.0, 7.062, 6.914], [1.998, 8.475, 6.914], [1.998, 9.888, 4.939], [3.995, 0.0, 0.988], [3.995, 1.412, 2.963], [5.993, 2.825, 2.963], [5.993, 4.238, 0.988], [3.995, 0.0, 4.939], [3.995, 1.412, 6.914], [5.993, 2.825, 6.914], [5.993, 4.238, 4.939], [3.995, 5.65, 0.988], [3.995, 7.062, 2.963], [5.993, 8.475, 2.963], [5.993, 9.888, 0.988], [3.995, 5.65, 4.939], [3.995, 7.062, 6.914], [5.993, 8.475, 6.914], [5.993, 9.888, 4.939]]}, "structure_after_relaxing": {"cell_A": [[7.99, 0.0, 0.0], [0.0, 11.3, 0.0], [0.0, 0.0, 7.899]], "symbols": ["Ga", "As", "Ga", "As", "Ga", "As", "Ga", "As", "Ga", "As", "Ga", "As", "Ga", "As", "Ga", "P", "Ga", "As", "Ga", "As", "Ga", "As", "Ga", "P", "Ga", "As", "Ga", "As", "Ga", "As", "Ga", "P"], "positions_A": [[-0.007, 0.008, 0.987], [-0.008, 1.405, 2.986], [1.998, 2.807, 2.974], [1.998, 4.24, 0.987], [-0.001, -0.078, 4.937], [-0.008, 1.405, 6.887], [1.998, 2.807, 6.899], [1.998, 4.246, 4.937], [-0.001, 5.668, 0.987], [-0.007, 7.079, 2.984], [1.998, 8.497, 3.016], [1.998, 9.891, 0.987], [-0.047, 5.612, 4.937], [-0.007, 7.079, 6.889], [1.998, 8.497, 6.857], [1.998, 9.891, 4.937], [4.002, 0.008, 0.987], [4.004, 1.405, 2.986], [5.993, 2.845, 3.013], [5.993, 4.242, 0.987], [3.996, -0.078, 4.937], [4.004, 1.405, 6.887], [5.993, 2.845, 6.86], [5.993, 4.241, 4.937], [3.996, 5.668, 0.987], [4.002, 7.079, 2.984], [5.993, 8.506, 3.007], [5.993, 9.892, 0.987], [4.042, 5.612, 4.937], [4.002, 7.079, 6.889], [5.993, 8.506, 6.866], [5.993, 9.89, 4.937]]}}, "superlattice_before_relaxing": {"cell_A": [[7.99, 0.0, 0.0], [0.0, 11.3, 0.0], [0.0, 0.0, 31.764]], "symbols": ["Zn", "Se", "Zn", "Se", "Zn", "Se", "Zn", "Se", "Zn", "Se", "Zn", "Se", "Zn", "Se", "Zn", "Se", "Zn", "Se", "Zn", "Se", "Zn", "Se", "Zn", "Se", "Zn", "Se", "Zn", "Se", "Zn", "Se", "Zn", "Se", "Zn", "Se", "Zn", "Se", "Zn", "Se", "Zn", "Se", "Zn", "Se", "Zn", "Se", "Zn", "Se", "Zn", "Se", "Zn", "Se", "Zn", "Se", "Zn", "Se", "Zn", "Se", "Zn", "Se", "Zn", "Se", "Zn", "Se", "Zn", "Se", "Ga", "As", "Ga", "As", "Ga", "As", "Ga", "As", "Ga", "As", "Ga", "As", "Ga", "As", "Ga", "P", "Ga", "As", "Ga", "As", "Ga", "As", "Ga", "P", "Ga", "As", "Ga", "As", "Ga", "As", "Ga", "P", "Ga", "As", "Ga", "As", "Ga", "As", "Ga", "As", "Ga", "As", "Ga", "As", "Ga", "As", "Ga", "P", "Ga", "As", "Ga", "As", "Ga", "As", "Ga", "P", "Ga", "As", "Ga", "As", "Ga", "As", "Ga", "P"], "positions_A": [[7.99, 0.0, 0.998], [7.99, 1.412, 2.994], [1.998, 2.825, 2.994], [1.998, 4.238, 0.998], [7.99, 0.0, 4.99], [7.99, 1.412, 6.986], [1.998, 2.825, 6.986], [1.998, 4.238, 4.99], [7.99, 0.0, 8.981], [7.99, 1.412, 10.977], [1.998, 2.825, 10.977], [1.998, 4.238, 8.981], [7.99, 0.0, 12.973], [7.99, 1.412, 14.969], [1.998, 2.825, 14.969], [1.998, 4.238, 12.973], [7.99, 5.65, 0.998], [7.99, 7.062, 2.994], [1.998, 8.475, 2.994], [1.998, 9.888, 0.998], [7.99, 5.65, 4.99], [7.99, 7.062, 6.986], [1.998, 8.475, 6.986], [1.998, 9.888, 4.99], [7.99, 5.65, 8.981], [7.99, 7.062, 10.977], [1.998, 8.475, 10.977], [1.998, 9.888, 8.981], [7.99, 5.65, 12.973], [7.99, 7.062, 14.969], [1.998, 8.475, 14.969], [1.998, 9.888, 12.973], [3.995, 0.0, 0.998], [3.995, 1.412, 2.994], [5.993, 2.825, 2.994], [5.993, 4.238, 0.998], [3.995, 0.0, 4.99], [3.995, 1.412, 6.986], [5.993, 2.825, 6.986], [5.993, 4.238, 4.99], [3.995, 0.0, 8.981], [3.995, 1.412, 10.977], [5.993, 2.825, 10.977], [5.993, 4.238, 8.981], [3.995, 0.0, 12.973], [3.995, 1.412, 14.969], [5.993, 2.825, 14.969], [5.993, 4.238, 12.973], [3.995, 5.65, 0.998], [3.995, 7.062, 2.994], [5.993, 8.475, 2.994], [5.993, 9.888, 0.998], [3.995, 5.65, 4.99], [3.995, 7.062, 6.986], [5.993, 8.475, 6.986], [5.993, 9.888, 4.99], [3.995, 5.65, 8.981], [3.995, 7.062, 10.977], [5.993, 8.475, 10.977], [5.993, 9.888, 8.981], [3.995, 5.65, 12.973], [3.995, 7.062, 14.969], [5.993, 8.475, 14.969], [5.993, 9.888, 12.973], [7.983, 0.008, 16.954], [7.982, 1.405, 18.953], [1.998, 2.807, 18.941], [1.998, 4.24, 16.954], [7.989, 11.222, 20.904], [7.982, 1.405, 22.854], [1.998, 2.807, 22.866], [1.998, 4.246, 20.904], [7.989, 5.668, 16.954], [7.983, 7.079, 18.951], [1.998, 8.497, 18.983], [1.998, 9.891, 16.954], [7.943, 5.612, 20.904], [7.983, 7.079, 22.856], [1.998, 8.497, 22.824], [1.998, 9.891, 20.904], [4.002, 0.008, 16.954], [4.004, 1.405, 18.953], [5.993, 2.845, 18.98], [5.993, 4.242, 16.954], [3.996, 11.222, 20.904], [4.004, 1.405, 22.854], [5.993, 2.845, 22.827], [5.993, 4.241, 20.904], [3.996, 5.668, 16.954], [4.002, 7.079, 18.951], [5.993, 8.506, 18.974], [5.993, 9.892, 16.954], [4.042, 5.612, 20.904], [4.002, 7.079, 22.856], [5.993, 8.506, 22.833], [5.993, 9.89, 20.904], [7.983, 0.008, 24.853], [7.982, 1.405, 26.852], [1.998, 2.807, 26.839], [1.998, 4.24, 24.853], [7.989, 11.222, 28.802], [7.982, 1.405, 30.753], [1.998, 2.807, 30.765], [1.998, 4.246, 28.802], [7.989, 5.668, 24.853], [7.983, 7.079, 26.85], [1.998, 8.497, 26.882], [1.998, 9.891, 24.853], [7.943, 5.612, 28.802], [7.983, 7.079, 30.755], [1.998, 8.497, 30.722], [1.998, 9.891, 28.802], [4.002, 0.008, 24.853], [4.004, 1.405, 26.852], [5.993, 2.845, 26.879], [5.993, 4.242, 24.853], [3.996, 11.222, 28.802], [4.004, 1.405, 30.753], [5.993, 2.845, 30.726], [5.993, 4.241, 28.802], [3.996, 5.668, 24.853], [4.002, 7.079, 26.85], [5.993, 8.506, 26.873], [5.993, 9.892, 24.853], [4.042, 5.612, 28.802], [4.002, 7.079, 30.755], [5.993, 8.506, 30.732], [5.993, 9.89, 28.802]]}, "superlattice_after_relaxing": {"cell_A": [[7.99, 0.0, 0.0], [0.0, 11.3, 0.0], [0.0, 0.0, 31.764]], "symbols": ["Zn", "Se", "Zn", "Se", "Zn", "Se", "Zn", "Se", "Zn", "Se", "Zn", "Se", "Zn", "Se", "Zn", "Se", "Zn", "Se", "Zn", "Se", "Zn", "Se", "Zn", "Se", "Zn", "Se", "Zn", "Se", "Zn", "Se", "Zn", "Se", "Zn", "Se", "Zn", "Se", "Zn", "Se", "Zn", "Se", "Zn", "Se", "Zn", "Se", "Zn", "Se", "Zn", "Se", "Zn", "Se", "Zn", "Se", "Zn", "Se", "Zn", "Se", "Zn", "Se", "Zn", "Se", "Zn", "Se", "Zn", "Se", "Ga", "As", "Ga", "As", "Ga", "As", "Ga", "As", "Ga", "As", "Ga", "As", "Ga", "As", "Ga", "P", "Ga", "As", "Ga", "As", "Ga", "As", "Ga", "P", "Ga", "As", "Ga", "As", "Ga", "As", "Ga", "P", "Ga", "As", "Ga", "As", "Ga", "As", "Ga", "As", "Ga", "As", "Ga", "As", "Ga", "As", "Ga", "P", "Ga", "As", "Ga", "As", "Ga", "As", "Ga", "P", "Ga", "As", "Ga", "As", "Ga", "As", "Ga", "P"], "positions_A": [[7.986, 0.004, 0.957], [7.991, 1.35, 3.004], [1.998, 2.759, 2.99], [1.998, 4.197, 0.995], [7.99, -0.062, 4.993], [7.99, 1.352, 6.987], [1.998, 2.764, 6.977], [1.998, 4.178, 4.982], [7.99, -0.062, 8.981], [7.99, 1.349, 10.978], [1.998, 2.76, 10.963], [1.998, 4.177, 8.972], [7.99, -0.075, 12.967], [7.991, 1.372, 14.953], [1.998, 2.83, 15.01], [1.998, 4.168, 12.953], [7.99, 5.66, 0.942], [7.992, 6.995, 3.0], [1.998, 8.406, 2.973], [1.998, 9.847, 0.974], [7.99, 5.589, 4.993], [7.99, 7.003, 6.986], [1.998, 8.416, 6.972], [1.998, 9.825, 4.97], [7.99, 5.589, 8.981], [7.99, 7.001, 10.979], [1.998, 8.413, 10.969], [1.998, 9.825, 8.972], [7.99, 5.574, 12.965], [7.991, 7.018, 14.954], [1.998, 8.477, 15.027], [1.998, 9.816, 12.966], [3.999, 0.004, 0.957], [3.994, 1.35, 3.004], [5.993, 2.758, 2.975], [5.993, 4.197, 0.973], [3.995, -0.062, 4.993], [3.995, 1.352, 6.987], [5.993, 2.766, 6.973], [5.993, 4.176, 4.971], [3.995, -0.062, 8.981], [3.996, 1.349, 10.978], [5.993, 2.762, 10.969], [5.993, 4.176, 8.972], [3.995, -0.075, 12.967], [3.994, 1.372, 14.953], [5.993, 2.828, 15.027], [5.993, 4.167, 12.965], [3.996, 5.66, 0.942], [3.994, 6.995, 3.0], [5.993, 8.4, 2.982], [5.993, 9.848, 0.995], [3.995, 5.589, 4.993], [3.995, 7.003, 6.986], [5.993, 8.416, 6.974], [5.993, 9.825, 4.974], [3.995, 5.589, 8.981], [3.995, 7.0, 10.979], [5.993, 8.413, 10.967], [5.993, 9.826, 8.972], [3.995, 5.574, 12.965], [3.994, 7.018, 14.954], [5.993, 8.471, 15.018], [5.993, 9.817, 12.963], [7.986, -0.003, 17.016], [7.981, 1.473, 18.952], [1.998, 2.876, 18.942], [1.998, 4.269, 16.941], [7.99, 11.287, 20.906], [7.982, 1.47, 22.856], [1.998, 2.873, 22.876], [1.998, 4.307, 20.911], [7.99, 5.655, 17.026], [7.982, 7.152, 18.953], [1.998, 8.568, 19.003], [1.998, 9.915, 16.963], [7.944, 5.675, 20.904], [7.983, 7.143, 22.857], [1.998, 8.56, 22.838], [1.998, 9.955, 20.922], [3.999, -0.003, 17.016], [4.004, 1.473, 18.952], [5.993, 2.916, 18.999], [5.993, 4.267, 16.965], [3.995, 11.287, 20.906], [4.003, 1.471, 22.856], [5.993, 2.91, 22.842], [5.993, 4.303, 20.922], [3.996, 5.655, 17.026], [4.004, 7.152, 18.953], [5.993, 8.583, 18.989], [5.993, 9.914, 16.946], [4.042, 5.675, 20.904], [4.002, 7.143, 22.857], [5.993, 8.57, 22.845], [5.993, 9.955, 20.92], [7.984, 0.074, 24.853], [7.983, 1.47, 26.851], [1.998, 2.875, 26.848], [1.998, 4.306, 24.861], [7.99, 11.299, 28.808], [7.979, 1.43, 30.784], [1.998, 2.796, 30.703], [1.998, 4.321, 28.813], [7.989, 5.733, 24.853], [7.984, 7.142, 26.849], [1.998, 8.561, 26.885], [1.998, 9.957, 24.861], [7.942, 5.688, 28.811], [7.981, 7.113, 30.783], [1.998, 8.488, 30.645], [1.998, 9.965, 28.801], [4.002, 0.074, 24.853], [4.003, 1.47, 26.851], [5.993, 2.911, 26.883], [5.993, 4.308, 24.862], [3.995, 11.299, 28.808], [4.006, 1.43, 30.784], [5.993, 2.835, 30.651], [5.993, 4.313, 28.804], [3.996, 5.733, 24.853], [4.002, 7.142, 26.849], [5.993, 8.569, 26.88], [5.993, 9.957, 24.862], [4.043, 5.688, 28.811], [4.004, 7.113, 30.783], [5.993, 8.508, 30.664], [5.993, 9.966, 28.804]]}, "run_times": ["r²SCAN+rVV10 relaxation of a strained layer in VASP, 2 runs (4 to 32 atoms): 89 to 1,449 s each on 16 vCPUs (AMD EPYC).", "r²SCAN and HSE06 levels of a strained layer in VASP, 2 runs (4 to 32 atoms): 162 to 1,465 s each on 16 vCPUs (AMD EPYC).", "r²SCAN levels of a strained layer, without and with spin–orbit coupling, in VASP, 2 runs (4 to 32 atoms): 37 to 381 s each on 16 vCPUs (AMD EPYC, Intel Xeon).", "r²SCAN relaxation of the superlattice in VASP (128 atoms): 2,946 s on 60 vCPUs (AMD EPYC)."]}